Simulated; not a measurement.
{"formula": "Pd2PtTe4", "space_group": "C2/m", "property": "plasma frequency and Fermi velocity", "method": {"name": "r²SCAN", "program": "The DFT code and BoltzTraP2 26.3.1", "known_error": "In our tests on 28 metals, its plasma frequencies missed the measured ones by 13% in the median and were mostly too high, most of all in the magnets Fe and FeSn, at 1.7 and 2.6 times the measured."}, "notes": ["BoltzTraP2 interpolated the bands from 8124 irreducible k-points. The sums over the Fermi surface are at 300 K, without spin–orbit coupling. The plasma frequency is Drude's, unscreened. All electrons are taken to have one mean free path λ, which isn't calculated. Correlations that make electrons heavier are left out."], "values": {"plasma_frequency_eV": 4.09, "rms_fermi_velocity_1e5_m_per_s": 5.69, "resistivity_times_mean_free_path_1e-16_ohm_m2": 17.8, "lowest_plasma_frequency_eV": 3.64, "highest_plasma_frequency_eV": 4.81, "resistivity_times_mean_free_path_along_best_axis_1e-16_ohm_m2": 13.6, "resistivity_times_mean_free_path_along_worst_axis_1e-16_ohm_m2": 21.5}, "structure": {"cell": {"a": 13.118, "b": 4.201, "c": 6.971, "beta": 120.73}, "sites": [["Pd", "4i", 0.2644, 0, 0.2842], ["Pt", "2a", 0, 0, 0], ["Te", "4i", 0.113, 0, 0.4553], ["Te", "4i", 0.3643, 0, 0.0163]], "relaxed_in": "r²SCAN", "starting_structure": "a calculated one from the Alexandria database"}, "ground_state": {"method": "r²SCAN", "program": "dft", "energy_above_hull_meV_per_atom": 88, "magnetic_order": "none"}, "notes_on_the_results": {"notes": ["The plasma frequency is 4.81 eV at 16° from a, 3.74 along b and 3.64 at 16° from the normal to the ab plane, with a root mean square of 4.09. On their own k-mesh, these sums have 0.47 states per eV and atom at the Fermi level.", "The resistivity times λ is 13.6 × 10⁻¹⁶ Ω m² at 14° from a, 20.5 along b and 21.5 at 14° from the normal to the ab plane, with a harmonic mean of 17.8."]}, "run_times": {"this_property": ["r²SCAN single point with band energies, 15 runs (7 atoms, 288 k-points): from 11 s (bands at 137 k-points) to 31 s (bands at 1,342 k-points) on 16 vCPUs (AMD EPYC), summing to 5.5 min.", "BoltzTraP2, band interpolation and Boltzmann transport, 4 runs (7 atoms, 5 bands): from 6 s (352 irreducible k-points) to 43 s (2,684 irreducible k-points) on 4 vCPUs (AMD EPYC), summing to 65 s.", "BoltzTraP2, band interpolation and Boltzmann transport (7 atoms, 5 bands, 8,124 irreducible k-points): 3.7 min on 32 vCPUs (AMD EPYC).", "Together these used 3.5 vCPU-hours."]}}